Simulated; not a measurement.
{"formula": "Sc4NiCu2Al", "space_group": "R-3m", "property": "electric field gradients and quadrupole couplings", "method": {"name": "r²SCAN", "program": "our DFT code", "known_error": "In our tests on 74 crystals, 83 quadrupole couplings of various elements lay typically 10% from the measured ones, and within 25% four times in five, though small ones can be far off."}, "notes": ["The gradients are for atoms at rest. Vzz is the tensor's principal value of largest size. A coupling is the size of eQVzz/h, for the isotope's tabulated quadrupole moment Q (Stone, IAEA, INDC(NDS)-0833, 2021). A site's number counts its element's sites in the structure's order.", "The gradient at Ni is less sure than the known error says. In our repeats of gradients over 0.3 × 10²¹ V/m² that passed our other checks, our DFT code's and VASP's sizes differed by over a quarter at 17 of 48 sites of Ni and 12 of 44 of Ir, against 4% of all others."], "caution": "Some of these results are doubtful; see the notes after them.", "structure": {"cell": {"a": 4.608, "c": 22.49}, "sites": [["Sc", "6c", 0, 0, 0.1172], ["Sc", "6c", 0, 0, 0.3692], ["Ni", "3a", 0, 0, 0], ["Cu", "6c", 0, 0, 0.2413], ["Al", "3b", 0, 0, 0.5]], "relaxed_in": "r²SCAN", "starting_structure": "a calculated one from the Alexandria database"}, "values": {"sites": {"Sc1": {"Vzz_1e21_V_per_m2": -0.22, "asymmetry": 0.0, "isotope": "45Sc", "quadrupole_coupling_size_MHz": 1.15, "highest_NQR_line_MHz": 0.245}, "Sc2": {"Vzz_1e21_V_per_m2": -0.13, "asymmetry": 0.0, "isotope": "45Sc", "quadrupole_coupling_size_MHz": 0.687, "highest_NQR_line_MHz": 0.147}, "Ni": {"Vzz_1e21_V_per_m2": 1.82, "asymmetry": 0.0, "isotope": "61Ni", "quadrupole_coupling_size_MHz": 7.14, "highest_NQR_line_MHz": 3.57}, "Cu": {"Vzz_1e21_V_per_m2": 0.31, "asymmetry": 0.0, "Vzz_axis": "along c (towards a neighbouring Sc)", "isotope": "63Cu", "quadrupole_coupling_size_MHz": 1.63, "highest_NQR_line_MHz": 0.814}, "Al": {"Vzz_1e21_V_per_m2": -0.77, "asymmetry": 0.0, "isotope": "27Al", "quadrupole_coupling_size_MHz": 2.72, "highest_NQR_line_MHz": 0.815}}}, "ground_state": {"method": "r²SCAN", "program": "our DFT code", "energy_above_hull_meV_per_atom": 22, "magnetic_order": "none"}, "notes_on_the_results": {"notes": ["By Löwdin's projections, Cu's d orbitals hold 9.68 electrons, and dxy + dx²−y² − (dxz + dyz)/2 − dz² is 0.00, with z along the axis of Vzz. These counts move charge from anions to cations, so they compare only between sites with like neighbours, and to about 0.03 electron. A positive imbalance makes Vzz more positive, but uneven p orbitals, which aren't counted, often outweigh it.", "At Sc1, Sc2, Ni and Al, a coarser mesh of k-points may change the gradient by up to a quarter, or by 0.04 × 10²¹ V/m² where it is small."]}, "run_times": {"this_property": ["Our DFT code, r²SCAN single point with electric field gradients (8 atoms, 2,916 k-points): 17 s on 16 vCPUs (AMD EPYC).", "Our DFT code, r²SCAN single point with electric field gradients (8 atoms, 1,372 k-points): 31 s on 4 vCPUs (AMD EPYC).", "Our DFT code, r²SCAN single point (8 atoms, 864 k-points): 22 s on 4 vCPUs (AMD EPYC).", "Together these used 8.1 vCPU-minutes."]}}